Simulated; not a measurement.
{"formula": "Ba2Mg4Ga3Al", "space_group": "P-4m2", "property": "orbital make-up of the electronic states", "method": {"name": "r²SCAN, with Löwdin's projections of the states", "program": "our DFT code", "known_error": "In our tests on 61 crystals, our DFT code and VASP agreed within 0.05 eV on a centre and 1 point on a share nine times in ten, but another choice of orbitals often changes a share by 10 to 60% of itself, and typically moves a centre by 0.1 eV, or by 0.3 for an early metal's d and 0.7 for a metal's p."}, "notes": ["Our DFT code projects the states on free atoms' orbitals, made orthogonal by Löwdin's method, and our own script averages over energy, so counts and shares are approximate.", "A shell's centre is the mean energy of the middle 80% of its filled states, over all its element's atoms, and its marks are the means around their 10% and 90% points. Its count includes its share of the bonds, so a formally empty shell has one too.", "Energies are from the Fermi level, and states are counted down to −17 eV. A shell may have gaps between its marks, so its centre is a mean and needn't be a level. Weight in a distant band can pull a mark far out, and the centre too.", "Densities of states are of both spins, and are converged to about 5%, except beside narrow peaks and in dips. Those at the Fermi level are averaged over about 0.1 eV, so beside a steep edge they take in its tail.", "The rest of the states lies in shells that aren't named, such as most elements' outer s, or in no orbital, as between the atoms. Most metals' empty p shells aren't projected on, so their neighbours' counts and shares take in part of that weight.", "The empty d shell of Ba is projected on for the shares, and not for the counts.", "The d shell of Ba is wide enough to take in part of the neighbours' states, so its weight at the Fermi level can be too high.", "These states are calculated without spin–orbit coupling, which would split Ba 5p."], "values": {"filled_shells": {"Ba 5p": {"electrons_per_atom": 6.0, "centre_eV": -13.49, "lower_mark_eV": -13.6, "upper_mark_eV": -13.3}, "Ga 4s": {"electrons_per_atom": 1.6, "centre_eV": -5.82, "lower_mark_eV": -7.1, "upper_mark_eV": -2.4}, "Ga 4p": {"electrons_per_atom": 3.3, "centre_eV": -1.38, "lower_mark_eV": -3.8, "upper_mark_eV": -0.2}, "Al 3p": {"electrons_per_atom": 2.8, "centre_eV": -1.68, "lower_mark_eV": -5.5, "upper_mark_eV": -0.3}}, "states_at_the_fermi_level_per_eV_per_atom": 0.56, "mean_states_per_eV_per_atom_in_ranges_from_the_fermi_level": {"−1.5 to 0 eV": 0.62, "−0.3 to 0 eV": 0.69, "0 to 0.3 eV": 0.5, "0 to 1.5 eV": 0.31}, "shares_at_the_fermi_level_percent": {"Ga 4p": 51, "Ba 5d": 27, "Al 3p": 11, "Ga 4s": 2, "the rest": 9}, "states_at_the_fermi_level_per_eV_per_atom_of_its_element": {"Ba 5d": 0.76, "Ga 4s": 0.035, "Ga 4p": 0.94, "Al 3p": 0.62}}, "structure": {"cell": {"a": 4.729, "c": 11.781}, "sites": [["Ba", "2g", 0, 0.5, 0.2501], ["Mg", "1a", 0, 0, 0], ["Mg", "1b", 0.5, 0.5, 0], ["Mg", "2g", 0, 0.5, 0.6327], ["Ga", "1c", 0.5, 0.5, 0.5], ["Ga", "2g", 0, 0.5, 0.8695], ["Al", "1d", 0, 0, 0.5]], "relaxed_in": "r²SCAN", "starting_structure": "a calculated one from the Alexandria database"}, "ground_state": {"method": "r²SCAN", "program": "our DFT code", "energy_above_hull_meV_per_atom": 79, "magnetic_order": "none"}, "notes_on_the_results": {"notes": ["Within 1.5 eV of the Fermi level the density of states, per eV and atom and averaged over about 0.1 eV, is highest (0.88) at −0.50 eV. It stays above half of that from −1.33 to +0.38 eV. Within 1.5 eV of the Fermi level it is lowest (0.12) at +1.05 eV."]}, "run_times": {"this_property": ["Our DFT code, r²SCAN single point with density of states, 2 runs (10 atoms, 192 k-points, 1,176-point k-mesh for the density of states): 26 to 27 s each on 16 vCPUs (AMD EPYC).", "Of these, the runs added for the analysis of the shells (methods run: r²SCAN) used 7.2 vCPU-minutes.", "Of these, the runs added for the analysis of the Fermi level (methods run: r²SCAN) used 6.9 vCPU-minutes.", "A calculation may also rest on runs that weren't added for it."]}}